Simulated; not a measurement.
{"formula": "HfZrO4", "space_group": "P-4m2", "property": "core-level shift in X-ray photoemission", "of": {"line": "Zr 3d", "reference": "zirconium, in space group 194"}, "method": {"name": "r²SCAN without spin–orbit coupling, with a core electron taken out of one atom in a supercell of 48 atoms, and the valence electrons relaxed (ΔSCF). Our own script subtracts the reference crystal's result", "program": "VASP 6.6.1, with our DFT code and pydefect 0.10.1 for a charged supercell's images", "known_error": "In our tests on 16 lines of oxides with a gap, 11 shifts were 0.4 to 1.5 eV above the measured ones, by 1.1 on average, and the others, which were Ti's and those of the narrow-gap Bi₂O₂Se, were up to 0.8 below them."}, "notes": ["The hole leaves the supercell charged. The screening part includes a correction of +0.52 eV for its periodic images, with the electrons' permittivity of 4.5 to 5.1 that our DFT code gives in r²SCAN.", "Counted from the valence band's top, as the known error's measurements of such crystals are too, a shift tells as much of that top as of the atom's charge. Counted from the Fermi level, as most spectra are, the line would lie higher by up to that top's real distance from the conduction band. The top is r²SCAN's, whose error differs between kinds of state, so a small shift between two crystals with unlike tops may be the functional's.", "A positive shift is a higher binding energy than the reference's. The initial-state part is from the level's depth in the ground state, and the screening part is positive where the hole is screened less well than in the reference. Satellites, vibrations and surfaces are left out.", "The level's depth is from the crystal's own cell, and the screening part from two runs of the supercell with the same settings, with the hole and without. There the hole's atom is a species of its own, and the others may have softer PAW files.", "The reference was calculated at its measured structure.", "The remaining notes are on the crystal's structure and ground state.", "The gap in r²SCAN is typically 20 to 30% too narrow, by our tests."], "structure": {"cell": {"a": 3.589, "c": 5.215}, "sites": [["Hf", "1a", 0, 0, 0], ["Zr", "1c", 0.5, 0.5, 0.5], ["O", "2g", 0, 0.5, 0.1951], ["O", "2g", 0, 0.5, 0.6979]], "relaxed_in": "r²SCAN", "starting_structure": "an ordered model of a disordered alloy, made by putting other elements into a structure from the Materials Project or the Crystallography Open Database and relaxing it with the learned potential PET-OMat"}, "values": {"binding_energy_from_the_valence_band_top_eV": 179.49, "binding_energy_shift_eV": 0.69, "initial_state_part_eV": -1.4, "screening_part_eV": 2.1, "counted_from": "the valence band's top", "reference_counted_from": "the Fermi level"}, "ground_state": {"method": "r²SCAN", "program": "our DFT code", "energy_above_hull_meV_per_atom": 38, "magnetic_order": "none"}, "run_times": {"this_property": ["Our DFT code, r²SCAN DFPT permittivity and Born charges with their ground state (6 atoms, 150 k-points, further k-points of its own for the field's response): 7 s on 4 vCPUs (AMD EPYC).", "pydefect, image-charge correction: 2 s on 4 vCPUs (Intel Xeon).", "Its runs, timed or not, include those on its reference."]}}